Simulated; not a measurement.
{"formula": "Sc3AuGa5", "space_group": "P-62m", "property": "surface energy and work function", "of": {"face": "(1 0 -1 0)", "terminations": ["ScAuGa, with Ga at 1.47 Å beneath it as cut", "Ga, with Ga at 0.46 Å and Sc at 0.98 Å beneath it as cut"]}, "method": {"name": "r²SCAN on a slab", "program": "dft", "known_error": "In our r²SCAN tests, work functions were 0.2 eV too low on average and up to 0.7 (37 faces of 16 crystals), and five elements' mean surface energies within 21% of measurement; compounds' are untested."}, "notes": ["The surface stress is rough: in our test on one face of a metal, it went from 0.8 to 1.9 N/m with the mesh and the thickness.", "The cut breaks 21.8 Sc–Ga (2.87 to 3.22 Å), 10.9 Ga–Ga (2.54 to 2.94 Å), 7.3 Au–Ga (2.67 Å), 7.3 Sc–Sc (3.46 Å) and 3.6 Sc–Au (2.83 Å) bonds per nm², for the two new faces together.", "The slab's two sides differ, so its energy and stress are their means, and any pair of numbers is in the order of the terminations.", "The slab is bare and stoichiometric. A learned potential (PET-OMat) chose its cut and starting positions, from which r²SCAN relaxed it, with its middle held. A reconstruction may have been missed, and no other thickness was tried.", "The values leave out spin–orbit coupling."], "structure": {"cell": {"a": 6.688, "c": 4.119}, "sites": [["Sc", "3f", 0.4234, 0, 0], ["Au", "1a", 0, 0, 0], ["Ga", "2d", "1/3", "2/3", 0.5], ["Ga", "3g", 0.7459, 0, 0.5]], "relaxed_in": "r²SCAN", "starting_structure": "a guess, made by putting other elements into another crystal's structure, and relaxing or resizing it with learned potentials", "slab": {"atoms": 27, "thickness_A": 17.4, "surface_cell": {"a": 4.12, "b": 6.69, "gamma": 90.0}}}, "values": {"mean_surface_energy_J_per_m2": 1.29, "work_function_eV": [3.8, 4.63], "mean_tensile_surface_stress_averaged_over_directions_N_per_m": 1.7, "outer_atoms_move_out_from_slab_middle_A": [{"Ga": 0.23, "Sc": -0.09, "Au": -0.2}, {"Ga": 0.01}]}, "ground_state": {"method": "r²SCAN", "program": "dft", "energy_above_hull_meV_per_atom": 7, "magnetic_order": "none"}, "notes_on_the_results": {"notes": ["Another cut of this face gives 1.28 J/m², as the mean of its two sides.", "Another cut of this face gives 1.3 J/m²."]}, "run_times": {"this_property": ["The learned potential PET-OMat, first guess at the structure, which DFT may not use (9 atoms): 8 s on 4 vCPUs (AMD EPYC).", "The learned potential PET-OMat, screening and relaxations of candidate slabs, 3 runs (at most 112 atoms): from 20 s (1 face) to 6.4 min (11 faces) on 16 vCPUs (AMD EPYC), summing to 7.5 min.", "r²SCAN relaxation in a fixed cell, 5 runs (cell with vacuum): from 18 s (27 atoms, 36 k-points, 4 steps) to 1.9 min (54 atoms, 27 k-points, 5 steps) on 16 vCPUs, summing to 5.0 min.", "r²SCAN single point, 6 runs: from 43 s (27 atoms, 81 k-points, cell with vacuum) to 2.4 min (54 atoms, 70 k-points, cell with vacuum) on 16 vCPUs, summing to 7.7 min.", "r²SCAN single point, 3 runs (9 atoms): from 31 s (1,296 k-points) to 1.8 min (1,512 k-points) on 4 vCPUs (AMD EPYC), summing to 3.7 min.", "Together these used 5.6 vCPU-hours.", "These runs were for 5 cuts of its faces together."]}}